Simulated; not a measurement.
{"material": "amorphous Al₄₅B₂₇Si₂₃Ba₅ oxide", "nominal_atomic_percent": {"Al": 17.37, "B": 10.42, "Ba": 1.93, "O": 61.39, "Si": 8.88}, "how_its_cells_were_made": "The learned potential PET-MAD-S 1.6 cooled 6 melts of about 101 atoms (starting temperature 3800 to 4400 K) at 110 to 120 K/ps, with its pressure corrected to DFT's, to 45% of their starting temperature, and then to 300 K in a few ps. VASP, in r²SCAN+rVV10 without spin, then relaxed each glass's atoms and volume at 0 K. Springs kept the hot anions from pairing. So fast a quench leaves more disorder than a real glass has, and the composition may really crystallise or unmix.", "cell": "Number 2 of 6. One cell's values scatter about the glass's.", "atoms_in_the_cell": {"Al": 17, "B": 11, "Ba": 2, "O": 62, "Si": 9}, "structure": {"method": "A learned potential's quench, last relaxed in r²SCAN+rVV10 by our DFT code.", "cubic_cell_side_angstrom": 10.872, "positions_angstrom": {"Al": [[4.91, 5.87, 8.31], [5.88, 2.12, 4.13], [7.49, 3.53, 1.91], [6.91, 4.21, 6.3], [2.81, 3.35, 10.65], [7.64, 0.52, 2.81], [1.71, 9.78, 4.38], [9.47, 5.62, 8.64], [1.14, 6.09, 10.34], [4.92, 10.27, 3.58], [0.18, 3.1, 1.3], [3.68, 10.01, 0.66], [1.03, 2.52, 5.9], [1.42, 6.9, 4.24], [5.06, 8.29, 6.24], [1.96, 7.98, 1.38], [2.56, 4.86, 2.25]], "B": [[9.43, 4.55, 0.15], [9.65, 6.78, 4.16], [5.77, 7.51, 3.79], [7.27, 6.86, 7.28], [7.07, 1.62, 0.07], [9.61, 4.26, 6.28], [2.95, 6.52, 6.45], [3.71, 7.37, 10.18], [5.53, 3.59, 10.63], [3.22, 1.41, 4.16], [3.1, 10.04, 6.93]], "Ba": [[6.8, 9.31, 10.47], [10.74, 8.62, 7.54]], "O": [[1.34, 5.24, 3.57], [2.88, 1.8, 9.95], [2.57, 7.0, 9.59], [8.99, 3.55, 1.03], [9.12, 0.6, 3.66], [6.59, 4.84, 2.51], [0.45, 7.73, 0.43], [1.74, 3.1, 7.34], [7.26, 2.31, 3.08], [3.59, 8.22, 0.47], [6.24, 0.39, 4.17], [4.43, 9.76, 6.85], [6.64, 7.98, 6.9], [3.98, 4.45, 8.0], [8.55, 6.81, 7.67], [6.4, 7.51, 2.6], [5.69, 6.36, 4.53], [10.71, 6.99, 4.99], [7.56, 9.68, 2.46], [10.7, 1.32, 5.67], [10.71, 3.16, 3.0], [5.2, 8.63, 4.41], [4.27, 2.01, 3.54], [10.8, 4.69, 0.31], [9.34, 9.01, 9.88], [4.14, 6.95, 7.06], [2.64, 0.02, 7.94], [4.83, 10.22, 1.88], [8.68, 7.7, 3.94], [0.3, 1.42, 0.83], [8.74, 7.74, 1.23], [2.82, 6.98, 5.2], [9.63, 5.58, 3.45], [1.96, 10.07, 1.11], [8.46, 4.49, 5.61], [6.43, 2.82, 0.57], [1.78, 8.3, 3.18], [6.48, 5.63, 7.36], [6.89, 2.69, 7.12], [8.65, 5.12, 10.11], [0.03, 6.45, 9.01], [4.96, 6.98, 9.71], [10.28, 9.86, 1.39], [7.58, 0.78, 0.94], [10.78, 4.02, 5.44], [0.83, 0.26, 3.22], [2.0, 3.46, 1.34], [3.26, 10.83, 4.13], [7.01, 1.37, 9.58], [2.17, 9.48, 6.11], [10.84, 9.71, 4.94], [4.82, 1.51, 8.18], [2.01, 5.74, 7.04], [5.97, 3.7, 9.34], [9.77, 4.25, 7.6], [2.15, 6.18, 1.19], [2.28, 2.09, 4.8], [4.31, 10.52, 10.0], [4.01, 4.93, 3.14], [4.38, 4.01, 0.23], [1.93, 4.48, 9.58], [5.83, 3.82, 4.87]], "Si": [[10.43, 0.32, 4.44], [10.76, 4.47, 3.84], [7.92, 8.17, 2.57], [6.18, 2.31, 8.49], [9.93, 8.59, 0.41], [3.64, 0.76, 9.01], [5.49, 4.97, 3.66], [0.6, 0.05, 1.58], [2.37, 4.42, 7.97]]}}, "density": {"method": "The volume that VASP's r²SCAN+rVV10 gave after the learned potential's quench.", "known_error": "It was 4% from the measured density (root mean square) in 45 oxide glasses and dense films.", "g_per_cm3": 2.71}, "thermal_conductivity": {"method": "Calculated by the harmonic theory of Allen and Feldman, in r²SCAN+rVV10 without spin, by our plane-wave PAW DFT code. That relaxed the cell's atoms again at its volume, to 0.003 eV/Å, and found its force constants by perturbation theory, at 500 eV and Γ. They were interpolated to 4×4×4 wavevectors, with the long-ranged forces of the Born charges. A mode's diffusivity sums its couplings to the others by the heat flux, and we gave that sum's delta function a Gaussian's standard deviation of 1.6 meV, which is four spacings of the lower half of the modes. The modes have Bose–Einstein statistics, and the structure is frozen at every temperature. Anharmonicity, the long free paths of sound waves, any electrons' heat and a film's interfaces are left out.", "known_error": "It usually reads low, and it failed its check on films. For about 55 bulk oxide glasses at room temperature, it gave a median 0.8 of the measured value, and 0.65 to 1.1 for eight in ten. About a quarter of those were measured as diffusivities, which we multiplied by our own heat capacities. For 19 oxide and nitride films the median was 0.8 too, but that range was 0.5 to 1.6, and it predicted the changes between one laboratory's films no better than assuming none. In–Zn and In–Ga–Zn oxides read 0.45 to 0.75, and no oxide of Hf or Zr could be checked. Other temperatures are nearly unchecked, and the cold values can be much lower still, as Si₃N₄'s was at 100 K.", "at_300_k_w_per_m_k": 0.813, "along_x_y_and_z_at_300_k_w_per_m_k": [0.8, 0.883, 0.756], "by_temperature_w_per_m_k": {"100 K": 0.396, "150 K": 0.558, "200 K": 0.672, "250 K": 0.753, "300 K": 0.813, "400 K": 0.892, "500 K": 0.94, "600 K": 0.971}}, "dielectric_response": {"method": "Perturbation theory in r²SCAN+rVV10 by our DFT code, on a shifted 2×2×2 mesh, with the ions' part from the harmonic modes at Γ. One soft mode can dominate that part in a cell.", "known_error": "These weren't themselves checked against measurements. In 356 oxide cells both constants were a median 2% above those of a method in VASP, whose static constant erred by about 25% against measured oxides. That one was 1.6 to 1.8 times too high for five of nine films with much La or Zr, and only 0.4 to 0.6 of the four highest measured constants, those of Nb₂O₅, SrTa₂O₆, LaLuO₃ and a bismuth borate.", "electronic_dielectric_constant": 2.44, "static_dielectric_constant": 6.13, "mean_born_charges_e": {"Al": 2.75, "B": 2.06, "Ba": 2.63, "O": -1.66, "Si": 3.12}}, "run_times": ["r²SCAN+rVV10 relaxation, perturbation theory with a field and Allen–Feldman sums in our DFT code (101 atoms): 523 s on 16 vCPUs (AMD EPYC)."]}